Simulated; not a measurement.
{"formula": "LiPb2BiO4", "space_group": "Pmmn", "property": "relaxed structure and formation energy", "method": {"name": "r²SCAN+rVV10", "program": "dft", "known_error": "On layered crystals in our tests, it missed measured formation enthalpies by 0.08 eV per atom and volumes by 1.9% on average. Its competing phases and elements may have used any of our builds. Put on one zero, their energies agreed within 0.13 meV per atom in nine of ten, but about one magnetic run in fifty ended in another state."}, "notes": ["A learned potential took the relaxation's first steps, and DFT finished it. No distortion of lower symmetry was looked for, except any that an order of spins or orbitals brings, so the crystal may be unstable against one.", "The values with spin–orbit coupling rest on a further run, with no atom moved. All the others leave it out. In our tests on four compounds of Pb, formation energies lay 0.12 eV per atom below measured enthalpies on average without the coupling, and 0.03 below with it.", "The hull is built from a list of measured and predicted phases of these elements, in the same method. Most of those were relaxed by a learned potential and then loosely by DFT, which in a few left the potential's cell as it was.", "Without spin–orbit coupling, which lowers free atoms of Tl, Pb, Bi and Po, the cohesive energy is too high.", "A label such as O1 counts that element's sites, in the structure's order.", "The formation energy is relative to bcc Li, fcc Pb, rhombohedral Bi and O₂ molecules.", "Our list of phases has no other structure of this formula, so none was compared.", "Without spin–orbit coupling, a wide gap in r²SCAN+rVV10 of an oxide of Bi is typically within about 10% of the measured edge of absorption."], "structure": {"origin_choice": 2, "cell": {"a": 4.288, "b": 7.246, "c": 9.704}, "sites": [["Li", "2a", 0.25, 0.25, 0.197], ["Pb", "4e", 0.25, 0.0116, 0.6675], ["Bi", "2b", 0.25, 0.75, 0.0904], ["O", "2a", 0.25, 0.25, 0.8369], ["O", "2b", 0.25, 0.75, 0.7767], ["O", "4e", 0.25, 0.5215, 0.2264]], "relaxed_in": "r²SCAN+rVV10", "before_relaxation": {"source": "a calculated one from the Alexandria database", "space_group": "Pmmn", "origin_choice": 2, "cell": {"a": 4.387, "b": 7.423, "c": 10.129}, "sites": [["Li", "2a", 0.25, 0.25, 0.1895], ["Pb", "4e", 0.25, 0.0075, 0.6786], ["Bi", "2b", 0.25, 0.75, 0.0934], ["O", "2a", 0.25, 0.25, 0.8381], ["O", "2b", 0.25, 0.75, 0.7895], ["O", "4e", 0.25, 0.52, 0.2228]]}}, "values": {"formation_energy_eV_per_atom": -1.378, "energy_above_hull_meV_per_atom": 77, "cohesive_energy_eV_per_atom": 4.1, "band_gap_eV": 2.08, "gap_is_direct": false, "least_direct_gap_eV": 2.12, "density_g_per_cm3": 7.65, "volume_Å3_per_atom": 18.84, "magnetic_order": "none", "formation_energy_with_spin_orbit_eV_per_atom": -1.273, "band_gap_with_spin_orbit_eV": 2.05, "least_direct_gap_with_spin_orbit_eV": 2.12, "dimensions_of_bonding": 2, "is_polar": false, "nearest_neighbours_Å": {"Li–O": 1.99, "Bi–O": 2.12, "Pb–O": 2.17}, "neighbours": {"Li": "4 O (2 at 1.99 and 2 at 2.16 Å) [LiO₄ square]", "Pb": "4 O (1 at 2.17, 2 at 2.38 and 1 at 2.39 Å) [PbO₄, all to one side, with angles of 71, 79, 107 and 129°]", "Bi": "4 O (2 at 2.12 and 2 at 2.26 Å) [BiO₄, all to one side, with angles of 79, 103 and 144°]", "O1": "2 Bi at 2.26 Å and 2 Pb at 2.39 Å", "O2": "2 Li at 2.16 Å and 2 Pb at 2.17 Å", "O3": "1 Li at 1.99 Å, 1 Bi at 2.12 Å and 2 Pb at 2.38 Å"}, "shortest_distances_of_other_pairs_Å": {"Li–Pb": 3.15, "Pb–Pb": 3.46, "Li–Bi": 3.52, "Pb–Bi": 3.62}, "lowest_mixture_of_other_formulas": [{"formula": "PbO", "space_group": "P4/nmm", "share_of_atoms": 0.5, "formation_energy_eV_per_atom": -1.271, "structure_is_from": "the Materials Project"}, {"formula": "LiBiO2", "space_group": "C2/c", "share_of_atoms": 0.5, "formation_energy_eV_per_atom": -1.639, "structure_is_from": "the Materials Project"}], "energy_above_that_mixture_meV_per_atom": 77}, "notes_on_the_results": {"notes": ["Through its 4 O, Li shares edges with 4 Pb, and corners with 2 Li (Li–O–Li 166°) and 2 Bi. Through its 4 O, Pb shares edges with 2 Li and 2 Bi, and corners with 4 Pb (Pb–O–Pb 93 to 129°). Through its 4 O, Bi shares edges with 4 Pb, and corners with 2 Li and 2 Bi (Bi–O–Bi 144°).", "The strongest bonds, judged by their lengths, form layers, and the shortest contact between those is Bi–O at 3.04 Å.", "No moments survive from a start with parallel spins.", "The band gap is indirect, from the zone-boundary point k = (0, 0, 0.5) to Γ. The least direct gap lies at Γ. Here k is in the reciprocal axes of the conventional cell."]}, "run_times": {"relaxation_and_ground_state": ["The learned potential PET-MAD, first guess at the structure, which DFT may not use (16 atoms): 17 s on 4 vCPUs (AMD EPYC).", "r²SCAN+rVV10 single point, 2 runs (16 atoms): 11 s (24 k-points) and 20 s (36 k-points, spin-polarised) on 4 vCPUs (Intel Xeon).", "r²SCAN+rVV10 relaxation, 3 runs (16 atoms): from 8 s (120 k-points, 2 steps) to 19 s (36 k-points, 11 steps) on 16 vCPUs (Intel Xeon), summing to 36 s.", "r²SCAN+rVV10 single point with band energies, 2 runs (16 atoms, 36 k-points): 7 s (bands at 29 k-points) and 11 s (bands at 68 k-points) on 16 vCPUs (Intel Xeon).", "r²SCAN+rVV10 single point with band energies (16 atoms, 36 k-points, bands at 10 k-points): 13 s on 4 vCPUs (Intel Xeon).", "r²SCAN+rVV10+SOC single point with band energies (16 atoms, 24 k-points, bands at 13 k-points): 20 s on 16 vCPUs (Intel Xeon).", "Together these used 24 vCPU-minutes."]}}